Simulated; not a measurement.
{"title": "Diffusion of Os through Ir, by vacancies", "series": ["Guests in Ir, on the host's site", "Os in elemental metals, on the host's site"], "method": "Plane-wave PAW DFT in our DFT code, in a neutral periodic cell of the ideal crystal, of fixed size, at 0 K, with no zero-point energy or spin–orbit coupling. The learned potential PET-OMat-S 1.0 proposed starting structures, and gives none of the values. r²SCAN relaxed them with quicker settings: a 2×2×2 k-mesh, a smearing of 0.2 eV, coarser grids, larger cores for a host's late metals, and plane waves that fade out around 390 eV. r²SCAN's energies are single points at those structures, on a 6×6×6 mesh (interpolated from a coarser one) with that cutoff at 570 eV and a search for lower electronic and magnetic states, and are extrapolated from a smearing of 0.1 eV to none. PBEsol, RPBE and optB86b-vdW gave single points on the coarse mesh, with spin only where r²SCAN has moments and with those structures stretched to each one's own lattice, and take r²SCAN's correction for the mesh.", "search": "The potential found 3 forms and tried 23 paths between them. r²SCAN then made 4 relaxations, screened the saddles that could matter by single points, and made 2 climbing-image elastic bands, from bent starts. No saddle's vibrations were calculated. The search allows one vacancy, within 4.9 Å of the guest, and at most one host atom on a wrong site, so it leaves out clusters of vacancies. This is diffusion through the perfect lattice, while in a real film grain boundaries are often much faster.", "definitions": "The migration barrier is the highest saddle of the lowest path found on which the guest can travel without end, over the defect's lowest form. The pair has to travel as a whole, so the vacancy must also get round the guest, or leave it and come back. A binding energy is positive where the two attract. The activation energies are the highest saddle over the lone guest on its site, with and without the cost of making the vacancy, and hold at low temperature while few guests are paired. But where a vacancy costs less than the binding energy, most guests on these sites are paired in equilibrium, so the one with equilibrium vacancies counts from the pair, and equals the migration barrier. Clusters aren't allowed for. A guest that prefers another sort of site has to pay that difference too. A removed host atom joins the host. A relaxation volume is by how much the defect would swell a free crystal, and directions are on the conventional cell's three axes.", "known_errors": "Against measurements, the main method's activation energies were 7% off on average (0.23 eV, and at worst 32% too low, for Pt in Pt) for self-diffusion in 9 metals, and 6% off on average (0.22 eV, and at worst 17% too high, for Al in Zr) for 14 solutes in Ni, W, Ti and Zr. Differences between guests in one host were off by 0.28 eV, which is 74% of their mean size, and 10 of the 11 over 0.3 eV had the right sign. That misses our mark for the differences. The barrier wasn't checked apart from the other terms. In tests, a final mesh 1.6 times as dense moved 9 barriers by 0.01 eV on average (0.4% of their size, and 0.03 eV at most), and 21 vacancies' formation energies by 0.03 eV on average (1.4% of their size, and 0.13 eV at most). Cells of twice the size moved 14 barriers by 0.09 eV on average (3.0% of their size, and 0.39 eV at most), and 12 vacancies' formation energies by 0.07 eV on average (2.3% of their size, and 0.29 eV at most). VASP in our DFT code's place moved 7 barriers by 0.01 eV on average (0.3% of their size, and 0.02 eV at most), and 4 vacancies' formation energies by 0.01 eV on average (0.3% of their size, and 0.02 eV at most). The search can miss a lower path or form. Of 53 routes that a test searched again, twice as hard and with other potentials, 4 ended with a saddle or a resting form over 0.1 eV lower, and 2 with one that much higher, by up to 23% of the barrier. Binding energies are less sure in proportion. The denser mesh moved 7 of them by 0.03 eV on average (9% of their size, and 0.06 eV at most), and the larger cells moved 10 by 0.04 eV (10%, and 0.14 eV at most).", "host": {"name": "Ir", "structure": "face-centred cubic", "space_group": "Fm-3m (225)", "r²SCAN lattice constants, Å": [3.845, 3.845, 3.845], "r²SCAN bulk modulus, GPa": 377, "supercell": "108 sites, at least 11.53 Å from their images"}, "values": {"migration barrier, eV": {"r²SCAN": 3.19, "PBEsol": 3.34, "RPBE": 3.0, "optB86b-vdW": 3.12}, "vacancy's formation energy, eV": {"r²SCAN": 1.66, "PBEsol": 1.84, "RPBE": 1.48, "optB86b-vdW": 1.75}, "activation energy with equilibrium vacancies, eV": {"r²SCAN": 4.85, "PBEsol": 5.2, "RPBE": 4.48, "optB86b-vdW": 4.88}, "binding energy of the lowest pair, eV": {"r²SCAN": -0.01, "PBEsol": -0.03, "RPBE": 0.0, "optB86b-vdW": -0.01}, "activation energy at a fixed concentration of vacancies, eV": {"r²SCAN": 3.2, "PBEsol": 3.36, "RPBE": 3.0, "optB86b-vdW": 3.13}, "r²SCAN binding energy of a pair 4.71 Å apart, eV": -0.04, "the path's highest hop that moves the guest": {"in which": "the guest moves 2.69 Å", "its top over the lowest pair, eV": {"r²SCAN": 3.19, "PBEsol": 3.34, "RPBE": 3.0, "optB86b-vdW": 3.12}}, "directions": "That barrier is for travel in all three dimensions.", "agreement": "r²SCAN, PBEsol, RPBE and optB86b-vdW put the migration barrier from 3.00 to 3.34 eV, a spread of 11% of r²SCAN's value."}, "rates": {"about": "Each is log₁₀ of a rate in s⁻¹, as ν exp(−E/kT) with that functional's energy. ν is 3.3 THz, the frequency in a sine-shaped well of the limiting hop's r²SCAN height, length and mass. That leaves out the entropy and the number of equivalent hops, which can add two or more decades, and an error of 0.1 eV is 0.75 decades at 400 °C.", "one pair's passages over the highest saddle": {"100 °C": {"r²SCAN": -30.6, "PBEsol": -32.6, "RPBE": -27.9, "optB86b-vdW": -29.6}, "400 °C": {"r²SCAN": -11.4, "PBEsol": -12.5, "RPBE": -9.9, "optB86b-vdW": -10.8}, "800 °C": {"r²SCAN": -2.5, "PBEsol": -3.2, "RPBE": -1.5, "optB86b-vdW": -2.1}}, "one guest atom's, with equilibrium vacancies": {"100 °C": {"r²SCAN": -53.0, "PBEsol": -57.7, "RPBE": -47.9, "optB86b-vdW": -53.4}, "400 °C": {"r²SCAN": -23.8, "PBEsol": -26.4, "RPBE": -21.0, "optB86b-vdW": -24.0}, "800 °C": {"r²SCAN": -10.3, "PBEsol": -11.9, "RPBE": -8.5, "optB86b-vdW": -10.4}}}, "the lowest form, in r²SCAN": {"form": "The guest is on a site of Ir, 0.03 Å from its centre. Empty site: Ir (3.8 Å from the guest).", "guest's nearest atoms' distances, Å": {"Ir": [2.68, 2.68, 2.68, 2.68, 2.7, 2.7, 2.7, 2.7, 2.73, 2.73, 2.73, 2.73]}, "guest's Bader charge, e": 0.34, "guest's Bader volume, Å³": 13.6, "guest's moment, μB": 0.0, "relaxation volume, Å³": -5.5, "atoms around the guest (x y z from it, Å)": "Ir 1.89 -1.91 0.00; Ir -1.89 -1.91 0.00; Ir 0.00 -1.91 1.89; Ir 0.00 -1.91 -1.89; Ir -1.91 0.03 -1.91; Ir -1.91 0.03 1.91; Ir 1.91 0.03 1.91; Ir 1.91 0.03 -1.91; Ir 0.00 1.94 -1.91; Ir 1.91 1.94 0.00; Ir -1.91 1.94 0.00; Ir 0.00 1.94 1.91"}, "the highest saddle, in r²SCAN": {"on a hop in which": "the guest moves 2.69 Å", "guest's nearest atoms' distances, Å": {"Ir": [2.47, 2.47, 2.48, 2.48, 2.91, 2.91, 2.93, 2.93]}, "guest's Bader charge, e": 0.46, "guest's Bader volume, Å³": 16.3, "guest's moment, μB": 1.18, "relaxation volume, Å³": -1.5, "guest's moment in the other methods, μB": {"PBEsol": 0.0, "RPBE": 0.44, "optB86b-vdW": 0.0}, "atoms around the guest (x y z from it, Å)": "Ir 0.98 -0.98 2.05; Ir 0.98 -0.98 -2.05; Ir -0.99 0.99 2.04; Ir -0.99 0.99 -2.04; Ir 0.89 -2.77 0.00; Ir 2.77 -0.89 0.00; Ir -0.90 2.78 0.00; Ir -2.78 0.90 0.00"}, "path": {"about": "Energies here are r²SCAN's with the quicker settings, over form A, which is the lowest with the final ones. These hops can be repeated without end, and each round advances the guest by 1.92 Å along [1 0 0] on average.", "forms": {"A": {"energy, eV": 0.0, "form": "The guest is on a site of Ir, 0.03 Å from its centre. Empty site: Ir (3.8 Å from the guest)."}, "B": {"energy, eV": 0.09, "form": "The guest is on a site of Ir, 0.01 Å from its centre. Empty site: Ir (2.7 Å from the guest)."}}, "hops": [{"from": "A", "to": "B", "in which": "an atom of Ir moves 2.65 Å", "top, eV": 2.91}, {"from": "B", "to": "B", "in which": "the guest moves 2.69 Å", "top, eV": 3.29}, {"from": "B", "to": "A", "in which": "an atom of Ir moves 2.65 Å", "top, eV": 2.91}]}, "run_times": ["r²SCAN relaxation of the perfect supercell, in our DFT code (108 atoms): 62 s on 16 vCPUs (AMD EPYC).", "r²SCAN single points at the full cutoff, on the fine mesh with a search for lower electronic states, and on the coarse mesh, in our DFT code, 2 runs (107 to 108 atoms): 1,034 to 1,072 s each on 16 vCPUs (AMD EPYC).", "single points in PBEsol, RPBE, optB86b-vdW, in our DFT code, 2 runs (107 to 108 atoms): 226 to 270 s each on 8 vCPUs (AMD EPYC).", "relaxations of a reference crystal or molecule in each functional, in our DFT code, 4 runs (1 to 2 atoms): 8 to 20 s each on 8 vCPUs (AMD EPYC).", "a search for forms and paths with the learned potential PET-OMat-S 1.0, which only proposes structures (107 atoms): 356 s on 8 vCPUs (AMD EPYC).", "a stretch of the search for the lowest path, which is many r²SCAN relaxations and elastic bands, in our DFT code (107 atoms): 100 s on one H100.", "r²SCAN single points at the full cutoff, on the fine mesh with a search for lower electronic states, and on the coarse mesh, in our DFT code, 4 runs (107 to 108 atoms): 35 to 57 s each on one H100.", "single points in PBEsol, RPBE, optB86b-vdW, in our DFT code, 2 runs (107 to 108 atoms): 11 to 58 s each on one H100.", "a search for single sites' forms with the learned potential PET-OMat-S 1.0, which only proposes structures, 2 runs (107 to 108 atoms): 33 to 73 s each on 4 vCPUs (Intel Xeon).", "r²SCAN relaxations of one site, in our DFT code, 2 runs (107 to 108 atoms): 82 to 223 s each on 8 vCPUs (AMD EPYC, AMD EPYC 9755)."]}